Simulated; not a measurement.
{"formula": "ScRhSn", "space_group": "P-62m", "property": "Bader charges", "method": {"name": "r²SCAN, with Bader's analysis of the density", "program": "our DFT code", "known_error": "In our tests on over 100 crystals, our DFT code's and VASP's mean charges of an element differed by 0.01 e in the median, and by about 0.3 e at most, in perchlorates, where our DFT code's match a calculation with all the electrons."}, "notes": ["Sites are numbered by element in the order of the structure's list, and are given only where an element's atoms differ by 0.05 e or more.", "A Bader charge is not an oxidation state: in a salt it's usually smaller, and in an alloy it also counts how the atoms share the space.", "Our own script averages the atoms' charges, and gives any maximum of the density on a bond between two like atoms of a non-metal or metalloid to those atoms.", "Electrons between the atoms, as in an electride, count as an atom's unless the density has a maximum there.", "The values leave out spin–orbit coupling."], "structure": {"cell": {"a": 7.545, "c": 3.406}, "sites": [["Sc", "3f", 0.3933, 0, 0], ["Rh", "1a", 0, 0, 0], ["Rh", "2d", "1/3", "2/3", 0.5], ["Sn", "3g", 0.7228, 0, 0.5]], "relaxed_in": "r²SCAN", "starting_structure": "a calculated one from the Alexandria database"}, "values": {"mean_charges_e": {"Sc": 1.58, "Rh": -1.4, "Sn": -0.18}, "charges_of_unlike_sites_e": {"Rh1": -1.19, "Rh2": -1.51}, "mean_basin_volumes_Å3": {"Sc": 11.1, "Rh": 22.8, "Sn": 22.0}}, "ground_state": {"method": "r²SCAN", "program": "our DFT code", "energy_above_hull_meV_per_atom": 0, "magnetic_order": "none"}, "run_times": {"this_property": ["Our DFT code, r²SCAN single point with Bader charges (9 atoms, 686 k-points): 35 s on 4 vCPUs (AMD EPYC)."]}}